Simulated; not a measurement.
{"subject": "A step of wet etching: the Si–O bond of Si(SiH₃)₃–OH, attacked in water by HF, with 3 further water molecules", "context": "The cluster is a free molecule that stands for one site of silicon, with no lattice to hold it. The etchant is met in dilute HF. Clusters and etchants are crossed systematically, so this needn't be a workable etch, and one step's rate isn't a film's etch rate.", "cluster_smiles": "[SiH3][Si:1]([SiH3])([SiH3])[OH:2]", "etchant_smiles": "[FH:3]", "numbered_atoms": "1 is the centre, 2 leaves it, and 3 or an atom like it attacks. Protons on N, O, S and halogens are free to move, so the names are of the starting forms.", "total_charge": 0, "method": {"search": "A learned potential (OrbMol-v2), with a correction for the solvent that we fitted to DFT, searched at random for the complexes, intermediates and saddles, with protons passing directly or by way of the other molecules. It kept only paths on which the named etchant breaks the named bond, though a water may bind the centre too, and which leave the cluster's other bonds whole. So an attack by another of the molecules, on another bond or on a capping group may be faster. Most of that search ran on a quicker network that we taught to copy the potential, which then refined the lowest. All structures are closed shells, so no path by way of radicals, or of the solid's own electrons and holes, was searched.", "structures_and_vibrations": "B3LYP-D4 in PySCF, in a C-PCM continuum of water with SMD's radii (but at least 2 Å for metals), then converged the lowest candidates, followed each saddle downhill to both its ends by relaxations in short steps, and gave the vibrations, by differences of its forces. Its basis is def2-SVP on H to F, and def2-TZVP on heavier atoms without the main groups' f functions, with diffuse functions on N, chalcogens and halogens. Every structure, vibration and energy here is from DFT or beyond. ", "energies": "Final energies are single points by PySCF, in the def2-TZVPD basis with density fitting, in SMD's continuum of water at 25 °C, with SMD18's radii for Br and I and at least 2 Å for each metal. Elements past Kr have def2's scalar-relativistic core potentials, and there is no other relativity, no spin–orbit coupling and no counterpoise correction. The second continuum is C-PCM, with 1.2 times the van der Waals radii (1.32 Å for H, and at least 2.4 Å for metals) and no surface tensions. The values in a vacuum are on the same structures. There most ions with two or more negative charges don't bind their last electrons, which only the basis holds in. CCSD(T) is a composite estimate of its basis limit in a vacuum, with ωB97M-V's solvation energy added: Hartree–Fock in quadruple zeta, MP2's correlation extrapolated from triple and quadruple zeta (both by PySCF), and Psi4's DLPNO-CCSD(T) less its local MP2 in triple zeta, with its normal cut-offs, but for a tight one on pairs and looser ones on triples. The bases are jun-cc-pV(n+d)Z for H, B to F and Al to Cl, cc-pwCVnZ for the d block, and aug-cc-pwCVnZ less its highest diffuse shell for the heavier p block, with core potentials from Cu on. The d block's outer cores and the heavier p block's d shells are correlated, and other cores are frozen. On 14 small reactions of ours, the local approximation was 0.014 eV (0.6% of their mean size) from canonical CCSD(T) on average, and at most 0.04 eV (3%), and bound every complex a little too weakly.", "charges_and_bond_orders": "Charges, Wiberg's bond orders (both in intrinsic atomic orbitals) and frontier levels are ωB97M-V's in SMD. Atoms are numbered by their lines in that point's own structure, and angles are in degrees.", "free_energies": "A free energy adds to each method's energy the zero-point and thermal terms of a rigid rotor and harmonic oscillator, with Grimme's free-rotor entropy for soft modes, at 1 mol/L. Each state is the lowest arrangement that was found for it, with no symmetry number or entropy of conformers, so values are for one bond. Changes of conformer and of hydrogen bonds, the moves of protons away from an intermediate's centre or within the reactants' and products' complexes, and a metal's uptake of water are all taken to be fast.", "barriers_and_rates": "The barrier is the largest rise in free energy along the path, from the separate reactants, their complex, or any intermediate that is reached before that rise's top. B3LYP-D4, with estimated thermal terms, judges which minima off the path are so reached. But where such a minimum seemed deep enough to raise the barrier, and its way in lay within about 30 kJ/mol of that top, ωB97M-V at 25 °C settles it for all methods. Every method's barrier is along the path that is lowest by ωB97M-V, which needn't be its own lowest. Rates are Eyring's, with no tunnelling or recrossing. The continuum is that of pure water at 25 °C at every temperature, which is a rough stand-in for a hot or concentrated bath, and its own entropy is counted in the energy. Bringing molecules together costs a gas's entropy here, so a barrier from the separate reactants probably grows too fast with temperature, by roughly 15 kJ/mol in 100 K, and these rates give no reliable activation energy."}, "known_errors": "These calculations missed their check against measurements, in every method. On 31 measured rates of molecules in water, ωB97M-V's barriers are 13 kJ/mol (17%) off on average, which is over a hundredfold in rate. It orders 49 of 53 clearly different pairs of molecules' rates rightly, but its differences are about as far off as the measured ones are large. Against 19 etch rates of Si, Ge and their compounds, each taken as one site's barrier, it's 27 kJ/mol (30%) off, and orders only 16 of 21 clear pairs rightly, so it doesn't predict selectivities. Its 22 activation energies are 30 kJ/mol (51%) too low on average. No molecule tested an oxidation, fluoride's attack on Si, or any bond of Si or Ge but Si–O, and nothing tested HfO₂, ZrO₂, a low-k film or any III–V compound but AlN. For Si–O bonds, ωB97M-V's barriers are 13 kJ/mol (19%) too high on average for four methylsiloxanes with H₃O⁺ and OH⁻, but 30 (30%) too low against six etch rates of silica. In our own tests, three new searches in place of the one, with an earlier and less thorough way of following them up, moved 102 barriers by 4 kJ/mol (6%) on average, 13 of them by over 10, and by at most 26. Converging and vibrating the structures again in a triple-zeta basis on every atom moved 21 smaller cases' barriers by 1.2 kJ/mol (1.4%) on average, and by at most 4. The forces leave out the grid's response. Adding it, on a finer grid, moved 34 structures' free energies by 0.3 kJ/mol on average (0.4% of a typical barrier), and by at most 3.", "separate_reactants": {"about": "The zero of every level is the cluster alone at 1 mol/L, and the etchant together with its waters at 1 mol/L, each in the continuum.", "cluster": {"centre": "Si2", "centre's_charge": 0.52, "centre's_neighbours": [{"atoms": "Si2–O1", "group": "OH, which leaves", "length_ang": 1.682, "bond_order": 0.74, "charge": -0.9, "hydrogen_bonds_accepted": 0}, {"atoms": "Si2–Si3", "group": "SiH₃", "length_ang": 2.348, "bond_order": 0.97, "charge": 0.39, "angle_from_the_leaving_atom": 106}, {"atoms": "Si2–Si4", "group": "SiH₃", "length_ang": 2.355, "bond_order": 0.95, "charge": 0.36, "angle_from_the_leaving_atom": 111}, {"atoms": "Si2–Si5", "group": "SiH₃", "length_ang": 2.355, "bond_order": 0.95, "charge": 0.36, "angle_from_the_leaving_atom": 111}], "highest_filled_eV": -9.275, "lowest_empty_eV": 0.667}, "etchant_with_its_waters": {"molecules": "HF + 3 H₂O", "highest_filled_eV": -11.694}}, "mechanism": "associative: the centre takes a new group, and the bond breaks afterwards", "lowest_path_found": [{"point": "the reactants' complex", "molecules": "Si₄H₁₀O + HF + 3 H₂O", "free_energy_at_25_C_kJ_per_mol": {"ωB97M-V": 20.2, "PBE0-D3(BJ)": 14.5, "r²SCAN-D4": 15.7, "LC-ωPBE-D3(BJ)": 18.4, "CCSD(T)": 22.3, "ωB97M-V in C-PCM": 21.3}, "energy_without_thermal_terms_by_ωB97M-V_kJ_per_mol": -32.0, "centre": "Si2", "centre's_charge": 0.5, "centre's_neighbours": [{"atoms": "Si2–O5", "group": "OH, which leaves", "length_ang": 1.678, "bond_order": 0.74, "charge": -0.89, "hydrogen_bonds_accepted": 1}, {"atoms": "Si2–Si1", "group": "SiH₃", "length_ang": 2.348, "bond_order": 0.97, "charge": 0.39, "angle_from_the_leaving_atom": 106}, {"atoms": "Si2–Si3", "group": "SiH₃", "length_ang": 2.354, "bond_order": 0.96, "charge": 0.37, "angle_from_the_leaving_atom": 111}, {"atoms": "Si2–Si4", "group": "SiH₃", "length_ang": 2.355, "bond_order": 0.95, "charge": 0.35, "angle_from_the_leaving_atom": 111}]}, {"point": "saddle 1", "what": "Between the two ends of its descents, Si2–F6 forms, H23 moves from F6 to O8 and H26 moves from O8 to O9.", "unstable_mode_per_cm": "122i", "that_mode_mostly_changes": ["Si2–F6"], "free_energy_at_25_C_kJ_per_mol": {"ωB97M-V": 69.1, "PBE0-D3(BJ)": 69.1, "r²SCAN-D4": 62.2, "LC-ωPBE-D3(BJ)": 70.9, "CCSD(T)": 85.8, "ωB97M-V in C-PCM": 79.8}, "energy_without_thermal_terms_by_ωB97M-V_kJ_per_mol": 8.9, "centre": "Si2", "centre's_charge": 0.63, "centre's_neighbours": [{"atoms": "Si2–O5", "group": "OH, which leaves", "length_ang": 1.708, "bond_order": 0.68, "charge": -0.86, "hydrogen_bonds_accepted": 1}, {"atoms": "Si2–Si1", "group": "SiH₃", "length_ang": 2.398, "bond_order": 0.88, "charge": 0.26, "angle_from_the_leaving_atom": 94}, {"atoms": "Si2–Si3", "group": "SiH₃", "length_ang": 2.348, "bond_order": 0.94, "charge": 0.34, "angle_from_the_leaving_atom": 120}, {"atoms": "Si2–Si4", "group": "SiH₃", "length_ang": 2.346, "bond_order": 0.94, "charge": 0.37, "angle_from_the_leaving_atom": 119}, {"atoms": "Si2–F6", "group": "F", "length_ang": 2.135, "bond_order": 0.2, "charge": -0.68, "hydrogen_bonds_accepted": 1, "angle_from_the_leaving_atom": 81}], "other_changing_bonds": [{"atoms": "F6–H23", "length_ang": 1.51, "bond_order": 0.16}, {"atoms": "O8–H26", "length_ang": 1.377, "bond_order": 0.28}, {"atoms": "O9–H26", "length_ang": 1.088, "bond_order": 0.55}]}, {"point": "intermediate 1", "what": "an adduct", "molecules": "Si₄H₁₀OF⁻ + H₃O⁺ + 2 H₂O", "free_energy_at_25_C_kJ_per_mol": {"ωB97M-V": 65.1, "PBE0-D3(BJ)": 68.5, "r²SCAN-D4": 60.9, "LC-ωPBE-D3(BJ)": 67.9, "CCSD(T)": 82.7, "ωB97M-V in C-PCM": 74.1}, "energy_without_thermal_terms_by_ωB97M-V_kJ_per_mol": 4.0, "centre": "Si2", "centre's_charge": 0.6, "centre's_neighbours": [{"atoms": "Si2–O5", "group": "OH, which leaves", "length_ang": 1.873, "bond_order": 0.46, "charge": -0.85, "hydrogen_bonds_accepted": 2}, {"atoms": "Si2–Si1", "group": "SiH₃", "length_ang": 2.351, "bond_order": 0.95, "charge": 0.36, "angle_from_the_leaving_atom": 92}, {"atoms": "Si2–Si3", "group": "SiH₃", "length_ang": 2.352, "bond_order": 0.95, "charge": 0.36, "angle_from_the_leaving_atom": 95}, {"atoms": "Si2–Si4", "group": "SiH₃", "length_ang": 2.352, "bond_order": 0.95, "charge": 0.36, "angle_from_the_leaving_atom": 94}, {"atoms": "Si2–F6", "group": "F", "length_ang": 1.848, "bond_order": 0.36, "charge": -0.69, "hydrogen_bonds_accepted": 0, "angle_from_the_leaving_atom": 177}]}, {"point": "saddle 2", "what": "Between the two ends of its descents, Si2–O5 breaks, H21 moves from O7 to O5 and H23 moves from O8 to O7.", "unstable_mode_per_cm": "342i", "that_mode_mostly_changes": ["O7–H23", "O8–H23"], "free_energy_at_25_C_kJ_per_mol": {"ωB97M-V": 62.5, "PBE0-D3(BJ)": 63.9, "r²SCAN-D4": 56.6, "LC-ωPBE-D3(BJ)": 63.6, "CCSD(T)": 81.0, "ωB97M-V in C-PCM": 72.5}, "energy_without_thermal_terms_by_ωB97M-V_kJ_per_mol": 4.6, "note": "By ωB97M-V, with the thermal terms, it lies under a neighbouring minimum, and so is no barrier from that side.", "centre": "Si2", "centre's_charge": 0.6, "centre's_neighbours": [{"atoms": "Si2–O5", "group": "OH, which leaves", "length_ang": 1.903, "bond_order": 0.43, "charge": -0.85, "hydrogen_bonds_accepted": 2}, {"atoms": "Si2–Si1", "group": "SiH₃", "length_ang": 2.352, "bond_order": 0.95, "charge": 0.35, "angle_from_the_leaving_atom": 90}, {"atoms": "Si2–Si3", "group": "SiH₃", "length_ang": 2.352, "bond_order": 0.95, "charge": 0.36, "angle_from_the_leaving_atom": 93}, {"atoms": "Si2–Si4", "group": "SiH₃", "length_ang": 2.351, "bond_order": 0.95, "charge": 0.36, "angle_from_the_leaving_atom": 91}, {"atoms": "Si2–F6", "group": "F", "length_ang": 1.824, "bond_order": 0.38, "charge": -0.69, "hydrogen_bonds_accepted": 0, "angle_from_the_leaving_atom": 177}], "other_changing_bonds": [{"atoms": "O5–H21", "length_ang": 1.565, "bond_order": 0.18}, {"atoms": "O7–H21", "length_ang": 1.024, "bond_order": 0.67}, {"atoms": "O7–H23", "length_ang": 1.282, "bond_order": 0.35}, {"atoms": "O8–H23", "length_ang": 1.148, "bond_order": 0.48}]}, {"point": "the products' complex", "molecules": "Si₄H₉F + 4 H₂O", "free_energy_at_25_C_kJ_per_mol": {"ωB97M-V": 5.9, "PBE0-D3(BJ)": 15.3, "r²SCAN-D4": 13.4, "LC-ωPBE-D3(BJ)": 12.0, "CCSD(T)": 11.5, "ωB97M-V in C-PCM": 9.2}, "energy_without_thermal_terms_by_ωB97M-V_kJ_per_mol": -50.9, "centre": "Si2", "centre's_charge": 0.54, "centre's_neighbours": [{"atoms": "Si2–O5", "group": "OH₂, which leaves", "length_ang": 2.765, "bond_order": 0.07, "charge": -0.74, "hydrogen_bonds_accepted": 1}, {"atoms": "Si2–Si1", "group": "SiH₃", "length_ang": 2.357, "bond_order": 0.97, "charge": 0.39}, {"atoms": "Si2–Si3", "group": "SiH₃", "length_ang": 2.352, "bond_order": 0.97, "charge": 0.39}, {"atoms": "Si2–Si4", "group": "SiH₃", "length_ang": 2.354, "bond_order": 0.97, "charge": 0.39}, {"atoms": "Si2–F6", "group": "F", "length_ang": 1.673, "bond_order": 0.55, "charge": -0.61, "hydrogen_bonds_accepted": 0}]}], "barrier": {"at_25_C_kJ_per_mol": {"ωB97M-V": 69.1, "PBE0-D3(BJ)": 69.1, "r²SCAN-D4": 62.2, "LC-ωPBE-D3(BJ)": 70.9, "CCSD(T)": 85.8, "ωB97M-V in C-PCM": 79.8}, "range_over_the_methods_kJ_per_mol": 23.6, "that_range_as_percent_of_ωB97M-V's_barrier": 34, "by_ωB97M-V_it_runs": "from the separate reactants to saddle 1", "its_parts_by_ωB97M-V_kJ_per_mol": {"energy_in_a_vacuum": 41.7, "the_continuum": -32.7, "zero_point_energy": 6.4, "thermal_enthalpy": -2.5, "minus_T_times_entropy": 56.3}, "the_same_rise_by_the_structures'_B3LYP-D4_kJ_per_mol": 76.2}, "rates": [{"celsius": 25, "barrier_by_ωB97M-V_kJ_per_mol": 69.1, "log10_of_the_rate_per_second_with_1_mol_per_L_of_etchant": {"ωB97M-V": 0.7, "PBE0-D3(BJ)": 0.7, "r²SCAN-D4": 1.9, "LC-ωPBE-D3(BJ)": 0.4, "CCSD(T)": -2.2, "ωB97M-V in C-PCM": -1.2}, "log10_of_the_dilute_rate_constant_from_the_separate_reactants_by_ωB97M-V_L_per_mol_s": 0.7}, {"celsius": 80, "barrier_by_ωB97M-V_kJ_per_mol": 79.9, "log10_of_the_rate_per_second_with_1_mol_per_L_of_etchant": {"ωB97M-V": 1.0, "PBE0-D3(BJ)": 1.0, "r²SCAN-D4": 2.1, "LC-ωPBE-D3(BJ)": 0.8, "CCSD(T)": -1.4, "ωB97M-V in C-PCM": -0.5}}], "net_reaction": {"about": "That bond's reaction with the neutral reagent, between separate molecules in the continuum with no explicit water, each at 1 mol/L but for water, which is pure. Against eight measured equilibria, ωB97M-V's net reactions are 28 kJ/mol (109%) too favourable for the four in which HF replaces a borate's OH, and 6 (47%) off on average for the rest. Against the NBS tables (Wagman et al., J. Phys. Chem. Ref. Data 11, Suppl. 2, 1982), ωB97M-V in SMD hydrates a lone HF 14 kJ/mol (43%) too weakly, and a water 4 kJ/mol (16%) too strongly, which by itself makes the side with HF too high.", "smiles": "F + O[Si]([SiH3])([SiH3])[SiH3] >> F[Si]([SiH3])([SiH3])[SiH3] + O", "free_energy_at_25_C_kJ_per_mol": {"ωB97M-V": -31.5, "PBE0-D3(BJ)": -28.7, "r²SCAN-D4": -32.1, "LC-ωPBE-D3(BJ)": -29.7, "CCSD(T)": -30.8, "ωB97M-V in C-PCM": -28.6}, "energy_without_thermal_terms_by_ωB97M-V_kJ_per_mol": -39.8}, "other_saddles_or_held_points": {"about": "These are the structures' own B3LYP-D4 energies, with no thermal terms, above the reactants' complex. None is on the paths above.", "list": [{"between": ["the reactants' complex", "an adduct"], "is_a_saddle": true, "energy_kJ_per_mol": 64.0, "changing_bonds_ang": ["Si–F 2.14", "O–H 1.46", "F–H 1.50", "O–H 1.39", "O–H 1.08", "O–H 1.05"]}, {"between": ["the products' complex", "an adduct"], "is_a_saddle": true, "energy_kJ_per_mol": 69.1, "changing_bonds_ang": ["Si–Si 2.42", "Si–O 1.88", "Si–F 1.75", "O–H 1.05"]}, {"between": ["intermediate 1", "an adduct"], "is_a_saddle": true, "energy_kJ_per_mol": 69.7, "changing_bonds_ang": ["O–H 1.28", "O–H 1.15"]}]}, "starts_in_the_search": 9047, "series": ["Si–OH, with H or SiH₃ on the centre, in which what changes is the number of SiH₃ groups on the centre", "Si(SiH₃)₃–OH with each etchant"], "structures_ang": {"the separate cluster": ["O 1.769 0.957 -0.796", "Si 0.400 0.199 -0.180", "Si 0.738 -2.098 -0.523", "Si 0.139 0.630 2.121", "Si -1.545 0.896 -1.312", "H 1.812 1.925 -0.749", "H 1.955 -2.570 0.191", "H -0.440 -2.839 0.001", "H 0.890 -2.403 -1.970", "H 1.317 0.153 2.893", "H -0.026 2.088 2.373", "H -1.073 -0.075 2.619", "H -1.761 2.358 -1.143", "H -2.724 0.178 -0.758", "H -1.449 0.602 -2.767"], "the reactants' complex": ["Si -0.106 2.831 1.370", "Si -0.186 1.266 -0.379", "Si -0.311 2.367 -2.456", "Si -2.084 -0.104 -0.121", "O 1.219 0.356 -0.267", "F 0.184 -3.667 -0.465", "O 1.303 -1.683 -1.965", "O 0.007 -2.960 1.824", "O 1.657 -0.900 2.125", "H -1.348 3.647 1.356", "H 1.063 3.739 1.224", "H -0.003 2.139 2.683", "H -0.353 1.387 -3.575", "H -1.547 3.193 -2.508", "H 0.863 3.258 -2.659", "H -2.104 -1.180 -1.148", "H -3.318 0.714 -0.271", "H -2.106 -0.745 1.222", "H 1.309 -0.401 -0.916", "H 1.548 -0.397 1.281", "H 0.931 -2.443 -1.465", "H 2.196 -1.959 -2.222", "H -0.893 -2.650 2.014", "H 0.605 -2.168 1.977", "H 1.380 -0.285 2.822", "H 0.095 -3.355 0.517"], "saddle 1": ["Si -2.754 -1.067 -0.319", "Si -0.911 0.458 -0.484", "Si 0.573 -0.945 -1.643", "Si -1.853 2.198 -1.744", "O -0.769 0.638 1.209", "F 0.689 1.870 -0.414", "O 0.370 -1.450 2.484", "O 2.872 1.177 0.646", "O 2.725 -1.070 1.648", "H -3.945 -0.486 0.376", "H -2.440 -2.332 0.419", "H -3.240 -1.495 -1.667", "H 1.068 -2.035 -0.754", "H -0.171 -1.607 -2.754", "H 1.765 -0.281 -2.237", "H -2.067 3.388 -0.873", "H -0.985 2.616 -2.879", "H -3.181 1.838 -2.322", "H -0.125 1.331 1.430", "H 3.085 1.832 1.329", "H -0.146 -0.722 2.046", "H 1.752 -1.262 1.980", "H 2.001 1.479 0.223", "H -0.009 -2.276 2.145", "H 2.926 -1.717 0.948", "H 2.770 -0.077 1.207"], "intermediate 1": ["Si -2.100 0.683 -0.348", "Si -0.826 -1.232 0.138", "Si -0.186 -2.669 -1.610", "Si -0.594 -1.939 2.369", "O 0.774 -0.258 0.126", "F -2.448 -2.118 0.137", "O 1.448 3.297 -0.451", "O 1.332 1.298 -1.935", "O 0.939 1.942 1.581", "H -3.096 0.927 0.736", "H -2.886 0.476 -1.599", "H -1.337 1.949 -0.523", "H 1.242 -2.531 -2.023", "H -0.397 -4.102 -1.251", "H -1.009 -2.421 -2.830", "H -1.618 -1.290 3.240", "H 0.736 -1.632 2.973", "H -0.804 -3.410 2.506", "H 0.887 1.050 1.117", "H 1.559 -0.795 0.314", "H 1.422 2.508 -1.163", "H 1.239 2.810 0.470", "H 2.185 1.051 -2.325", "H 1.148 0.621 -1.211", "H 0.712 3.904 -0.645", "H 1.679 1.880 2.205"], "saddle 2": ["Si 2.701 0.941 -1.084", "Si 0.381 1.241 -0.843", "Si -0.464 3.087 0.346", "Si -1.077 -0.231 -1.954", "O 0.407 0.126 0.699", "F 0.291 2.256 -2.355", "O -1.753 -0.662 1.875", "O -1.286 -3.015 1.532", "O 1.006 -2.481 0.530", "H 3.407 1.095 0.223", "H 3.351 1.874 -2.047", "H 3.002 -0.444 -1.553", "H -0.368 2.946 1.828", "H 0.235 4.353 -0.019", "H -1.908 3.300 0.031", "H -1.485 -1.445 -1.193", "H -2.330 0.477 -2.346", "H -0.451 -0.707 -3.222", "H 1.110 -2.730 -0.401", "H 0.957 0.478 1.417", "H -0.936 -0.266 1.401", "H -2.535 -0.369 1.380", "H -1.583 -1.924 1.728", "H -0.348 -2.932 1.115", "H 0.863 -1.490 0.531", "H -1.188 -3.479 2.382"], "the products' complex": ["Si -0.129 0.476 2.120", "Si -1.204 -1.381 1.146", "Si -2.970 -0.814 -0.300", "Si 0.286 -2.991 0.292", "O 0.012 -0.187 -1.032", "F -1.943 -2.143 2.438", "O 2.735 0.229 -0.724", "O -0.366 2.462 -1.366", "O 2.233 2.934 -0.639", "H 1.343 0.403 1.944", "H -0.614 1.752 1.535", "H -0.423 0.493 3.580", "H -2.812 -1.472 -1.623", "H -4.266 -1.257 0.285", "H -3.037 0.656 -0.507", "H 0.069 -4.292 0.983", "H 0.079 -3.198 -1.165", "H 1.697 -2.580 0.514", "H -0.154 -0.628 -1.880", "H -0.940 2.788 -0.656", "H 2.985 -0.105 0.151", "H 1.785 -0.020 -0.824", "H -0.200 0.773 -1.191", "H 0.549 2.739 -1.104", "H 2.520 1.987 -0.663", "H 2.768 3.379 -1.313"]}, "run_times": ["search by a learned potential (OrbMol-v2) plus a model of solvation (26 atoms): 980 s on 32 vCPUs (AMD EPYC).", "convergence of saddles, with the descents to their ends, by B3LYP-D4 in C-PCM water, in PySCF, 5 runs (26 atoms): 664 to 1,197 s each on 8 vCPUs (AMD EPYC, Intel Xeon).", "relaxation of the lowest candidates by B3LYP-D4 in C-PCM water, in PySCF, 3 runs (26 atoms): 301 to 472 s each on 8 vCPUs (AMD EPYC, Intel Xeon).", "vibrations by B3LYP-D4 in C-PCM water, in PySCF, 7 runs (14 to 26 atoms): 125 to 1,018 s each on 16 vCPUs (AMD EPYC, Intel Xeon).", "def2-TZVPD single points in PySCF, in four functionals in SMD water, and in ωB97M-V also in C-PCM and a vacuum, 12 runs (2 to 26 atoms): 11 to 805 s each on 4 vCPUs (AMD EPYC, Intel Xeon).", "search by a learned potential (OrbMol-v2) plus a model of solvation, 3 runs (11 to 15 atoms): 19 to 238 s each on 16 vCPUs (AMD EPYC).", "relaxation of the lowest candidates by B3LYP-D4 in C-PCM water, in PySCF, 5 runs (2 to 15 atoms): 12 to 117 s each on 4 vCPUs (AMD EPYC).", "vibrations by B3LYP-D4 in C-PCM water, in PySCF, 3 runs (2 to 11 atoms): 7 to 113 s each on 4 vCPUs (AMD EPYC).", "search by a learned potential (OrbMol-v2) plus a model of solvation, 2 runs (2 to 3 atoms): 10 to 11 s each on 4 vCPUs (AMD EPYC)."]}